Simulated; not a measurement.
{"formula": "TiNbMnFe", "space_group": "P4mm", "property": "electric field gradients and quadrupole couplings", "method": {"name": "r²SCAN", "program": "dft", "known_error": "In our tests on 74 crystals, none a known magnet or with a U, 83 quadrupole couplings lay typically 10% from the measured ones, but small ones can be far off, and in four salts with nearly degenerate d orbitals Fe's Mössbauer splittings were mostly 1.6 to 3 times too large."}, "notes": ["The gradients are for atoms at rest. Vzz is the tensor's principal value of largest size. A coupling is the size of eQVzz/h, for the isotope's tabulated quadrupole moment Q (Stone, IAEA, INDC(NDS)-0833, 2021).", "The gradients are those of the magnetic state, whose order, uneven filling of the orbitals or slight distortion can give a site a gradient or an asymmetry that the structure's symmetry forbids. Where it makes a site's atoms differ, the largest is given. An NQR line leaves out the hyperfine field of that order, which would split it.", "The remaining notes are on the crystal's structure and ground state.", "r²SCAN puts the magnetic metals Cr, Fe and Co too low in energy beside many of their compounds, so one that has been made can seem unstable, most of all where that element is among its competing phases.", "r²SCAN can give a metal moments that are too large, or that the real one lacks, and can choose the wrong order."], "caution": "Some of these results are doubtful; see the notes after them.", "structure": {"cell": {"a": 3.021, "c": 5.98}, "sites": [["Ti", "1a", 0, 0, 0], ["Nb", "1a", 0, 0, 0.496], ["Mn", "1b", 0.5, 0.5, 0.2473], ["Fe", "1b", 0.5, 0.5, 0.751]], "relaxed_in": "r²SCAN", "starting_structure": "a calculated one from the Alexandria database"}, "values": {"sites": {"Ti": {"Vzz_1e21_V_per_m2": -0.17, "asymmetry": 0.0, "isotope": "49Ti", "quadrupole_coupling_size_MHz": 0.991, "highest_NQR_line_MHz": 0.212}, "Nb": {"Vzz_1e21_V_per_m2": 0.83, "asymmetry": 0.0, "Vzz_axis": "along c", "isotope": "93Nb", "quadrupole_coupling_size_MHz": 6.4, "highest_NQR_line_MHz": 1.07}, "Mn": {"Vzz_1e21_V_per_m2": 0.79, "asymmetry": 0.0, "isotope": "55Mn", "quadrupole_coupling_size_MHz": 6.28, "highest_NQR_line_MHz": 1.88}, "Fe": {"Vzz_1e21_V_per_m2": -1.0, "asymmetry": 0.0}}}, "ground_state": {"method": "r²SCAN", "program": "dft", "energy_above_hull_meV_per_atom": 61, "magnetic_order": "antiferromagnetic"}, "notes_on_the_results": {"notes": ["By Löwdin's projections, Nb's d orbitals hold 4.43 electrons, and dxy + dx²−y² − (dxz + dyz)/2 − dz² is +0.01, with z along the axis of Vzz. These counts move charge from anions to cations, so they compare only between sites with like neighbours, and to about 0.03 electron. A positive imbalance makes Vzz more positive, but uneven p orbitals, which aren't counted, often outweigh it.", "At Ti, Mn and Fe, a coarser mesh of k-points may change the gradient by up to a quarter, or by 0.04 × 10²¹ V/m² where it is small."]}, "run_times": {"this_property": ["r²SCAN single point with electric field gradients, 2 runs (8 atoms, spin-polarised): 51 s (1,734 k-points) and 1.9 min (3,610 k-points) on 16 vCPUs.", "r²SCAN single point (8 atoms, 1,936 k-points, spin-polarised): 48 s on 16 vCPUs (AMD EPYC).", "Together these used 57 vCPU-minutes."]}}